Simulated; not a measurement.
{"material": "amorphous Ga₂₀Si₁₆Ge₁₄S₅₀", "nominal_atomic_percent": {"Ga": 20.0, "Ge": 14.0, "S": 50.0, "Si": 16.0}, "how_its_cells_were_made": "A learned potential (a NEP) cooled 6 melts of about 100 atoms (starting temperature 1200 K) at 0.7 K/ps, under 0.3 GPa, and another, PET-MAD, annealed them. VASP, in r²SCAN+rVV10 without spin, then relaxed each glass's atoms and volume at 0 K. The melts were cooled under a load, which was chosen to bring six trial glasses near their measured densities. So fast a quench leaves more disorder than a real glass has, and the composition may really crystallise or unmix.", "cell": "Number 4 of 6. One cell's values scatter about the glass's.", "atoms_in_the_cell": {"Ga": 20, "Ge": 14, "S": 50, "Si": 16}, "structure": {"method": "A learned potential's quench, last relaxed in r²SCAN+rVV10 by our DFT code.", "cubic_cell_side_angstrom": 13.234, "positions_angstrom": {"Ga": [[1.22, 0.4, 10.71], [11.19, 7.31, 6.48], [3.05, 1.71, 8.28], [7.25, 0.24, 0.28], [7.52, 11.29, 7.46], [0.84, 0.61, 1.42], [9.89, 13.06, 4.96], [7.92, 9.43, 4.29], [0.5, 6.89, 9.74], [2.07, 12.06, 6.29], [3.17, 3.8, 10.92], [4.77, 12.45, 5.17], [4.56, 4.94, 7.71], [12.88, 1.32, 5.0], [4.08, 12.72, 7.74], [5.67, 6.77, 5.05], [11.48, 7.54, 12.18], [10.22, 2.94, 7.35], [1.3, 9.44, 13.0], [4.16, 11.04, 11.11]], "Ge": [[0.67, 2.36, 3.04], [5.72, 6.97, 8.88], [5.87, 1.09, 3.57], [11.13, 11.82, 8.9], [6.11, 10.31, 5.66], [12.79, 0.56, 8.93], [8.83, 11.58, 3.2], [12.6, 4.79, 10.5], [12.71, 10.1, 7.65], [10.33, 11.54, 1.28], [0.98, 0.95, 6.99], [11.74, 2.76, 9.31], [12.52, 12.08, 2.15], [1.88, 11.58, 11.94]], "S": [[7.97, 6.32, 8.83], [9.3, 12.52, 10.78], [10.68, 2.03, 5.23], [1.54, 6.2, 2.88], [3.31, 1.49, 10.73], [6.82, 12.46, 2.35], [7.71, 9.89, 9.3], [10.17, 2.59, 11.01], [5.43, 8.31, 6.68], [7.58, 1.38, 5.13], [0.86, 10.43, 9.55], [3.76, 6.62, 0.85], [7.22, 6.47, 13.17], [10.86, 2.32, 1.48], [2.24, 4.05, 12.97], [11.96, 8.02, 8.51], [6.6, 7.62, 3.11], [7.06, 5.1, 5.61], [10.29, 5.21, 6.43], [0.34, 4.74, 5.54], [2.76, 2.96, 3.72], [10.47, 7.85, 0.98], [12.36, 7.98, 4.7], [2.57, 12.41, 3.95], [5.25, 4.53, 2.35], [13.19, 1.48, 12.54], [4.15, 9.82, 2.18], [10.67, 5.78, 11.11], [8.43, 4.35, 2.29], [1.84, 9.76, 6.43], [11.46, 5.34, 2.69], [6.33, 2.26, 0.08], [2.54, 7.45, 8.93], [6.35, 13.2, 8.29], [12.23, 12.29, 4.41], [0.55, 7.46, 12.13], [2.49, 4.08, 8.75], [11.18, 9.71, 11.48], [0.62, 10.1, 2.04], [7.89, 9.81, 12.8], [6.07, 12.27, 11.58], [5.12, 5.07, 11.06], [4.87, 2.67, 6.87], [8.15, 2.78, 8.23], [2.73, 12.67, 0.72], [3.54, 5.94, 5.64], [9.6, 12.35, 7.17], [4.31, 10.49, 8.88], [9.05, 8.21, 6.16], [4.73, 8.7, 11.93]], "Si": [[0.2, 3.86, 12.67], [10.95, 1.62, 12.69], [3.47, 8.69, 0.46], [2.52, 11.14, 2.27], [8.39, 6.2, 6.81], [10.01, 9.63, 13.22], [5.2, 6.59, 12.53], [2.19, 4.86, 4.42], [6.73, 2.94, 2.08], [7.77, 11.01, 11.04], [6.93, 5.77, 1.95], [12.97, 6.1, 3.98], [9.55, 13.05, 12.88], [12.49, 3.77, 1.68], [2.42, 9.5, 8.48], [6.78, 1.7, 7.06]]}}, "density": {"method": "The volume that VASP's r²SCAN+rVV10 gave after the learned potential's quench.", "known_error": "It was about 4% under the measured density in 32 chalcogenide glasses and films.", "g_per_cm3": 3.2}, "thermal_conductivity": {"method": "Calculated by the harmonic theory of Allen and Feldman, in r²SCAN+rVV10 without spin, by our plane-wave PAW DFT code. That relaxed the cell's atoms again at its volume, to 0.003 eV/Å, and found its force constants by perturbation theory, at 420 eV and Γ. They were interpolated to 4×4×4 wavevectors. The long-ranged forces of the Born charges are left out in this cell, where the filled and empty levels at that k-point, which may be a defect's, lie within 0.5 eV, and the levels there are smeared by 0.05 eV. A mode's diffusivity sums its couplings to the others by the heat flux, and we gave that sum's delta function a Gaussian's standard deviation of 0.67 meV, which is four spacings of the lower half of the modes. The modes have Bose–Einstein statistics, and the structure is frozen at every temperature. Anharmonicity, the long free paths of sound waves, any electrons' heat and a film's interfaces are left out.", "known_error": "It usually reads low, and it failed its check on changes. For about 35 chalcogenide glasses and films at room temperature, it gave a median of about 0.75 of the measured value, and 0.6 to 1.15 for eight in ten. Most bulk selenides read about 0.7, as did Ge₂Sb₂Te₅, the best-measured film, while one laboratory's films and two Te-rich glasses mostly read high. It followed the changes among bulk Ge–Ga–Se glasses, but among like tellurides it did worse than assuming none. Other temperatures are unchecked, and many such glasses soften or crystallise below 600 K.", "at_300_k_w_per_m_k": 0.291, "along_x_y_and_z_at_300_k_w_per_m_k": [0.277, 0.323, 0.271], "by_temperature_w_per_m_k": {"100 K": 0.233, "150 K": 0.263, "200 K": 0.278, "250 K": 0.286, "300 K": 0.291, "400 K": 0.296, "500 K": 0.298, "600 K": 0.3}}, "run_times": ["r²SCAN+rVV10 relaxation, perturbation theory and Allen–Feldman sums in our DFT code (100 atoms): 625 s on 16 vCPUs (AMD EPYC)."]}